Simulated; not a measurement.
{"formula": "C12H11IN2S", "space_group": "Cc", "property": "spin–orbit splittings at the band edges", "method": {"name": "r²SCAN with spin–orbit coupling", "program": "dft", "known_error": "In our tests on 11 semiconductors with no atom heavier than tellurium, r²SCAN's split-off energies were typically 5% under the measured ones (in Carrier and Wei, arXiv:cond-mat/0403409), while its gaps are usually too narrow, and its spin splittings have had only one test against measurement (Sakano et al., arXiv:1205.3005)."}, "notes": ["The bands, and so the gap, were made self-consistent with spin–orbit coupling, with no atom moved.", "Coordinates of k are in the reciprocal axes of the conventional cell.", "The remaining notes are on the crystal's structure and ground state.", "In a crystal of molecules, the gap in r²SCAN+rVV10 was typically 35 to 45% narrower than by G₀W₀ in our tests.", "With spin–orbit coupling a gap in r²SCAN+rVV10 is usually too narrow, so it needn't be nearer the real one than the gap without."], "values": {"r²SCAN_gap_without_the_coupling_eV": 3.15, "r²SCAN_gap_with_the_coupling_eV": 2.96, "valence_top_at": "near k = (0.18, 0.01, −0.21)", "conduction_bottom_at": "Γ", "valence_spin_splitting_meV": 8, "conduction_spin_splitting_meV": 0, "conduction_spin_splitting_coefficient_α_eV_Å": "under 0.05"}, "structure": {"cell": {"a": 6.217, "b": 29.583, "c": 7.286, "beta": 115.3}, "sites": [["C", "4a", 0, 0.0055, 0], ["C", "4a", -0.0012, 0.294, 0.1442], ["C", "4a", 0.0508, 0.4759, 0.9407], ["C", "4a", 0.0619, 0.3784, 0.0955], ["C", "4a", 0.0714, 0.2559, 0.0853], ["C", "4a", 0.0938, 0.4783, 0.4346], ["C", "4a", 0.1871, 0.3969, 0.9984], ["C", "4a", 0.2074, 0.3228, 0.9777], ["C", "4a", 0.233, 0.4444, 0.9788], ["C", "4a", 0.3179, 0.4635, 0.4618], ["C", "4a", 0.401, 0.3635, 0.7965], ["C", "4a", 0.4592, 0.4597, 0.0108], ["H", "4a", 0.0399, 0.2211, 0.1102], ["H", "4a", 0.0855, 0.1472, 0.3805], ["H", "4a", 0.1036, 0.0644, 0.5501], ["H", "4a", 0.1749, 0.0175, 0.0243], ["H", "4a", 0.3088, 0.3418, 0.6648], ["H", "4a", 0.3532, 0.4279, 0.4514], ["H", "4a", 0.3956, 0.2019, 0.7309], ["H", "4a", 0.3963, 0.3978, 0.7434], ["H", "4a", 0.3748, 0.0361, 0.4133], ["H", "4a", 0.4525, 0.046, 0.908], ["H", "4a", 0.4766, 0.1065, 0.6817], ["N", "4a", 0.0769, 0.3322, 0.0809], ["N", "4a", 0.2764, 0.3615, 0.9253], ["S", "4a", 0.2399, 0.2662, 0.9505], ["I", "4a", 0.234, 0.1435, 0.9569]], "relaxed_in": "r²SCAN+rVV10", "starting_structure": "a measured one from the Crystallography Open Database"}, "ground_state": {"method": "r²SCAN+rVV10", "program": "dft", "energy_above_hull_meV_per_atom": 228, "magnetic_order": "none"}, "notes_on_the_results": {"notes": ["Without the coupling, neither edge is a threefold level that lies clear of the other bands, so no split-off energy is given.", "Spins at the valence edge: the band's two branches lie 7.7 meV apart. The edge is a valley away from the k-points at which time reversal makes them meet, so it has no linear coefficient.", "Spins at the conduction edge: the band's two branches lie within 1 meV of each other. Near Γ they have no splitting that is linear in k, or one with a coefficient under 0.05 eV Å.", "The remaining notes are on the crystal's structure and ground state.", "Its volume ends 5% smaller than in the measured structure from which it began. The calculation leaves out thermal and zero-point expansion."]}, "run_times": {"this_property": ["r²SCAN single point, 2 runs (54 atoms): 24 s (24 k-points) and 42 s (72 k-points) on 16 vCPUs (Intel Xeon).", "r²SCAN single point with band energies, 2 runs (54 atoms, 24 k-points): 29 s (bands at 23 k-points) and 96 s (bands at 62 k-points) on 16 vCPUs (Intel Xeon).", "r²SCAN+SOC single point with band energies (54 atoms, 24 k-points, with a search for the band edges over many further k-points): 5.0 min on 16 vCPUs (Intel Xeon).", "Together these used 2.2 vCPU-hours."]}}